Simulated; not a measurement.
{"formula": "K2PuBr2Cl4", "space_group": "C2/m", "property": "Bader charges", "method": {"name": "r²SCAN+U (U = 1 eV on Pu), with Bader's analysis of the density", "program": "our DFT code", "known_error": "In our tests on over 100 crystals, our DFT code's and VASP's mean charges of an element differed by 0.01 e in the median, and by about 0.3 e at most, in perchlorates, where our DFT code's match a calculation with all the electrons."}, "notes": ["A Bader charge is not an oxidation state: in a salt it's usually smaller, and in an alloy it also counts how the atoms share the space.", "Our own script averages the atoms' charges, and gives any maximum of the density on a bond between two like atoms of a non-metal or metalloid to those atoms.", "The values leave out spin–orbit coupling.", "The remaining notes are on the crystal's structure and ground state.", "r²SCAN+U can choose the wrong magnetic order, or give one to a crystal that really has none."], "caution": "The crystal's structure or ground state is in some doubt; see the notes after the results.", "values": {"mean_charges_e": {"K": 0.89, "Pu": 2.22, "Br": -0.64, "Cl": -0.68}, "mean_basin_volumes_Å3": {"K": 23.3, "Pu": 18.2, "Br": 42.2, "Cl": 35.4}}, "structure": {"cell": {"a": 13.382, "b": 7.24, "c": 7.566, "beta": 126.32}, "sites": [["K", "4i", 0.2384, 0, 0.7736], ["Pu", "2a", 0, 0, 0], ["Br", "4i", 0.2498, 0, 0.3456], ["Cl", "8j", 0.0528, 0.246, 0.8159]], "relaxed_in": "r²SCAN+U (U = 1 eV on Pu)", "starting_structure": "a calculated one, made by putting other elements into a structure from the Materials Project or the Crystallography Open Database and relaxing it with the learned potential PET-OMat"}, "ground_state": {"method": "r²SCAN+U", "program": "our DFT code", "energy_above_hull_meV_per_atom": 20, "magnetic_order": "ferromagnetic", "kind_of_order_is_decided_in_this_method": false}, "notes_on_the_results": {"notes": ["The remaining notes are on the crystal's structure and ground state.", "The ground state's moments on plutonium are the spins alone, without the orbital moments that spin–orbit coupling brings. The real moments on plutonium, and their order, may be quite different, or they may vanish.", "The magnetic order is undecided, since the lowest states are too close to rank with confidence. The spins lie 7.2 Å or more apart and hardly couple, so they would be paramagnetic at all but the lowest temperatures.", "The gap depends on the order: in r²SCAN+U and on the same k-points, another state, with opposed spins and no net moment, has a gap that is 0.07 eV wider."]}, "run_times": {"this_property": ["Our DFT code, r²SCAN+U single point with Bader charges (9 atoms, 128 k-points, spin-polarised): 32 s on 16 vCPUs (Intel Xeon)."]}}